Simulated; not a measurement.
{"formula": "BaGa2Se4", "space_group": "Cccm", "property": "point defect", "of": {"defect": "Ga vacancy"}, "method": {"name": "r²SCAN+rVV10 supercell at one k-point, searched from several starting structures in PBEsol, corrected for its size, and set against HSE06's band edges", "program": "VASP 6.6.1, with our DFT code for the band edges and the permittivity, and pydefect 0.10.1 for the correction"}, "notes": ["Charges from +3 to −3 were calculated, in a supercell of 56 atoms whose images lie 12.5 Å apart. There, at one mean-value k-point, away from Γ, VASP relaxed 47 defect structures with PBEsol, and then, with r²SCAN+rVV10, the best at each charge that the defect held. A relaxation stops, often at its first step in the second functional, once it is predicted to gain under 4 meV more in the first or 8 meV in the second, and that gain is counted. One that runs out of steps may have up to 50 meV left. The size correction (after Kumagai and Oba) uses a static permittivity of 8.0 to 10.9 by axis.", "At a charge of −1 or above, the vacancy's holes can bond the anions around it in many ways. So further starting structures brought those anions together, or moved one towards the empty site. The most promising new structures, if any, were also relaxed in r²SCAN+rVV10, and count where it finds them clearly lower. A still lower one isn't ruled out.", "The remaining notes are on the crystal's structure and ground state.", "The gap in r²SCAN+rVV10 is typically 20 to 30% too narrow, by our tests."], "caution": "Some of these results are doubtful; see the notes after them.", "values": {"host_band_gap_eV": 2.81, "stable_charges": [2, 1, 0, -1, -2, -3], "transition_levels": [{"charges": "+2/+1", "above_valence_band_eV": 0.6, "below_conduction_band_eV": 2.21}, {"charges": "+1/0", "above_valence_band_eV": 0.96, "below_conduction_band_eV": 1.85}, {"charges": "0/-1", "above_valence_band_eV": 1.18, "below_conduction_band_eV": 1.63}, {"charges": "-1/-2", "above_valence_band_eV": 1.8, "below_conduction_band_eV": 1.01}, {"charges": "-2/-3", "above_valence_band_eV": 2.01, "below_conduction_band_eV": 0.8}], "formation_energy_with_fermi_level_at_valence_band_top_eV": {"+3": 0.96, "+2": 0.87, "+1": 1.47, "0": 2.42, "-1": 3.6, "-2": 5.4, "-3": 7.42}, "formation_energy_with_fermi_level_in_mid_gap_eV": 2.2, "growth_for_these_energies": {"favours_the_defect": "most", "chemical_potentials_from_elements_at_0_K_eV": {"Ga": -1.93}, "in_equilibrium_with": ["elemental Se", "solid BaSe₃ from the Materials Project"]}, "opposite_growth": {"chemical_potentials_from_elements_at_0_K_eV": {"Ga": -0.01}, "in_equilibrium_with": ["solid Ba₂Ga₂Se₅ (structure by analogy)", "solid GaSe from the Materials Project"], "adds_to_formation_energy_eV": 1.92}, "unpaired_electrons": {"+2": 1, "+1": 0, "0": 1, "-1": 0, "-2": 1, "-3": 0}, "capture_of_a_carrier": {"charge_before": 0, "captures": "electron", "zero_phonon_line_eV": 1.63, "relaxation_energy_eV": 0.38, "mean_phonon_energy_meV": null, "huang_rhys_factor": null, "classical_barrier_to_nonradiative_capture_eV": null, "emission_peak_if_radiative_eV": 1.26, "emission_width_at_300_K_eV": 0.33}}, "structure": {"cell": {"a": 6.269, "b": 11.285, "c": 11.334}, "sites": [["Ba", "4a", 0, 0, 0.25], ["Ga", "8l", 0.0007, 0.2573, 0], ["Se", "8k", 0.25, 0.25, 0.163], ["Se", "8l", 0.2405, 0.9131, 0]], "relaxed_in": "r²SCAN+rVV10", "starting_structure": "a calculated one from the Materials Project"}, "ground_state": {"method": "r²SCAN+rVV10", "program": "our DFT code", "energy_above_hull_meV_per_atom": 0, "magnetic_order": "none"}, "notes_on_the_results": {"notes": ["Aligned by the mean electrostatic potential, HSE06's valence-band top lies 0.29 eV below r²SCAN+rVV10's, and its conduction-band bottom 0.33 eV above r²SCAN+rVV10's, whose gap is 2.19 eV with the supercell's settings. Unless it is said below, a deep level stays put while those edges move, so its depth changes by that edge's shift.", "At a charge of −3, its 4 nearest Se (at first 2.40 to 2.45 Å away) move by up to 0.4 Å outwards. At a charge of −2, with one unpaired electron and 83% of the atoms' spin on two Se, its 4 nearest Se (at first 2.40 to 2.45 Å away) move by up to 0.5 Å outwards and 0.3 Å inwards. At a charge of −1, its 4 nearest Se (at first 2.40 to 2.45 Å away) move by up to 0.6 Å outwards and 0.7 Å inwards, and two Se have formed a bond of 2.43 Å. At a charge of 0, with one unpaired electron and 76% of the atoms' spin on two Se, one Se atom nearby moves 1.0 Å towards the site, and then has 1 Ga at 2.37 Å and 1 Se at 2.47 Å. At a charge of +1, one Se atom nearby moves 2.7 Å, into the empty site, and then has 3 Se at 2.51 to 2.62 Å.", "At a charge of +3 it or the atoms near it can rearrange, but the best such structure that was found misses being stable by 0.09 eV where it comes nearest: one Se atom nearby moves 2.3 Å, into the empty site, and then has 3 Se at 2.40 to 2.57 Å.", "At a charge of 0 the defect can capture an electron from the conduction-band bottom, which frees 1.63 eV. The atoms then rearrange, by 19.2 amu^½ Å in mass-weighted distance, and give 0.38 eV to phonons, so the emission peaks at 1.26 eV. Of that relaxation, 0.13 eV is the correction for the cell's size, mostly for the ions' polarisation beyond it. The motion and its forces are only those within the cell. An atom moves by 1.5 Å or more, so that distance is too long if a like site lies nearer. By the forces that set off that motion, the phonons' mean energy is 17 meV, and so the Huang–Rhys factor is 22. That makes the band 0.19 eV wide at half its height in the cold, and 0.33 eV at 300 K. The two states' parabolas cross 1.0 eV up, which is the classical barrier to capture without light. Any error in HSE06's gap passes into these energies. One pair of parabolas doesn't describe so long a move, so the phonons' energy, the Huang–Rhys factor and the barrier can't be trusted. In our tests in GaN, this method's emission peaks were 0.15 to 0.9 eV too low.", "With the Fermi level less than 0.34 eV below the conduction-band bottom its energy is below zero, so it would form until it had pushed the Fermi level back.", "The size correction reaches 2.2 eV, so the energy at a charge of +3 and −3 is less sure. The charges 0 and −2 are stable by 0.11 eV at most, which is within this method's error, so they may not all be stable. Its structure at a charge of +2 isn't described here, and may differ by bonds that are broken or made. At a charge of +1 it has in effect become Se on Ga's site beside a vacancy of Se. No barrier to that change was calculated, so a plain vacancy may persist, with other levels. Only the nearest neighbours are listed, so longer bonds may be left out. HSE06 often makes so wide a gap too narrow, by a few tenths of an eV or, in the widest, by over 2 eV, so levels may lie further from one edge or both than is given, and one just inside the true gap may be missed. The edges' error also passes into the formation energies of charged states, and of those with a shallow or localised carrier."], "on_the_method": {"known_error": "This sort of defect wasn't checked systematically, but donors' levels deeper than 0.1 eV were 0.4 eV from measured ones on average, and anion vacancies' 0.6 eV; formation energies were 0.5 eV off for Schottky and Frenkel pairs, nearly all in halides, and a like calculation of neutral oxygen vacancies was 0.8 eV off."}}, "run_times": {"this_property": ["Our DFT code, r²SCAN single point, 2 runs (14 atoms): 8 s (24 k-points) and 24 s (108 k-points) on 4 vCPUs.", "Our DFT code, r²SCAN single point with band energies, 3 runs (14 atoms, 24 k-points): from 9 s (bands at 6 k-points) to 20 s (bands at 50 k-points) on 4 vCPUs, summing to 45 s.", "Our DFT code, HSE06 single point with band energies (14 atoms, 24 k-points, bands at 2 k-points): 2.6 min on 16 vCPUs (Intel Xeon).", "Our DFT code, r²SCAN single point with band energies (14 atoms, 75 k-points, bands at 4 k-points): 24 s on 4 vCPUs (Intel Xeon).", "Our DFT code, r²SCAN DFPT Γ-point phonons, permittivity and Born charges with their ground state (14 atoms, 48 k-points, further k-points of its own for the field's response): 2.1 min on 16 vCPUs (Intel Xeon).", "pydefect, finite-size charge corrections, 54 runs: 2 to 4 s each on 4 vCPUs, summing to 1.9 min.", "Its runs, timed or not, include those on the perfect crystal, and any on an element, but not those behind its hull of competing phases."]}}